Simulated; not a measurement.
{"series": "Ions by the loss of O from In(O)X, in the gas", "what_changes": "the ligand X", "about": "These values are gathered from the members' own records, and the series may have further members that aren't given here. A pair of members is compared in the methods that have both. The methods disagree on it if two put it in opposite orders, each by more than any stated margin, and it's otherwise too close to tell if one is within that margin. Signs are counted likewise. A percentage is null where the mean size is within the margin. Agreement between methods doesn't show that they're right.", "quantities": [{"quantity": "the threshold at 0 K of dissociative attachment, with the electron on what is lost, in eV", "methods_and_checks": ["A threshold is the least energy that an electron has to bring for the parts at rest, with no barrier or resonance calculated, and a negative one means that the step gives out energy. Single points in PySCF, in a triple-zeta basis with diffuse functions (quadruple zeta for CCSD(T)), on ωB97X-D3(BJ) structures, with a shared spin–orbit shift and, unless the value is vertical, zero-point energy. A member may never have been made. Each ion has the lowest form that any start reached. Other isomers weren't searched for, and may lie lower. Thresholds of attachment aren't checked against measurements."], "members": [{"member": "e⁻ + In(O)H → InH + O⁻ (X = H)", "ωB97M-V": 1.77, "PBE0-D3(BJ)": 1.88, "r²SCAN-D4": 2.1, "B2GP-PLYP-D3(BJ)": 2.06, "CCSD(T)": 2.02}, {"member": "e⁻ + In(O)Me → InMe + O⁻ (X = Me)", "ωB97M-V": 1.82, "PBE0-D3(BJ)": 1.92, "r²SCAN-D4": 2.12, "B2GP-PLYP-D3(BJ)": 2.07, "CCSD(T)": 2.06}, {"member": "e⁻ + InOF → InF + O⁻ (X = F)", "ωB97M-V": 0.41, "PBE0-D3(BJ)": 0.53, "r²SCAN-D4": 0.71, "B2GP-PLYP-D3(BJ)": 0.61, "CCSD(T)": 0.64}, {"member": "e⁻ + InOCl → InCl + O⁻ (X = Cl)", "ωB97M-V": 0.6, "PBE0-D3(BJ)": 0.7, "r²SCAN-D4": 0.88, "B2GP-PLYP-D3(BJ)": 0.81, "CCSD(T)": 0.84}, {"member": "e⁻ + InOBr → InBr + O⁻ (X = Br)", "ωB97M-V": 0.65, "PBE0-D3(BJ)": 0.75, "r²SCAN-D4": 0.93, "B2GP-PLYP-D3(BJ)": 0.86, "CCSD(T)": 0.9}, {"member": "e⁻ + InOI → InI + O⁻ (X = I)", "ωB97M-V": 0.76, "PBE0-D3(BJ)": 0.84, "r²SCAN-D4": 1.04, "B2GP-PLYP-D3(BJ)": 0.98, "CCSD(T)": 1.02}, {"member": "e⁻ + InO(OH) → In(OH) + O⁻ (X = OH, hydroxo)", "ωB97M-V": 0.76, "PBE0-D3(BJ)": 0.88, "r²SCAN-D4": 1.05, "B2GP-PLYP-D3(BJ)": 0.97, "CCSD(T)": 0.99}], "agreement": {"margin": 0.05, "all methods": {"on_each_member's_sign": {"agree": 7, "disagree": 0}, "on_each_pair's_order": {"agree": 18, "disagree": 0, "too_close_to_tell": 3}}, "PBE0-D3(BJ) against ωB97M-V": {"on_each_member's_sign": {"agree": 7, "disagree": 0}, "on_each_pair's_order": {"agree": 18, "disagree": 0, "too_close_to_tell": 3}, "mean_difference": 0.104, "mean_absolute_difference_as_percent_of_the_mean_size": 10.8, "mean_absolute_difference_in_changes_between_members_as_percent_of_their_mean_size": 2.5}, "r²SCAN-D4 against ωB97M-V": {"on_each_member's_sign": {"agree": 7, "disagree": 0}, "on_each_pair's_order": {"agree": 18, "disagree": 0, "too_close_to_tell": 3}, "mean_difference": 0.294, "mean_absolute_difference_as_percent_of_the_mean_size": 30.4, "mean_absolute_difference_in_changes_between_members_as_percent_of_their_mean_size": 3.1}, "B2GP-PLYP-D3(BJ) against ωB97M-V": {"on_each_member's_sign": {"agree": 7, "disagree": 0}, "on_each_pair's_order": {"agree": 18, "disagree": 0, "too_close_to_tell": 3}, "mean_difference": 0.227, "mean_absolute_difference_as_percent_of_the_mean_size": 23.5, "mean_absolute_difference_in_changes_between_members_as_percent_of_their_mean_size": 5.4}, "CCSD(T) against ωB97M-V": {"on_each_member's_sign": {"agree": 7, "disagree": 0}, "on_each_pair's_order": {"agree": 18, "disagree": 0, "too_close_to_tell": 3}, "mean_difference": 0.243, "mean_absolute_difference_as_percent_of_the_mean_size": 25.1, "mean_absolute_difference_in_changes_between_members_as_percent_of_their_mean_size": 2.1}}}, {"quantity": "the threshold at 0 K of dissociative ionisation, in eV", "methods_and_checks": ["A threshold is the least energy that an electron has to bring for the parts at rest, with no barrier or resonance calculated, and a negative one means that the step gives out energy. Single points in PySCF, in a triple-zeta basis with diffuse functions (quadruple zeta for CCSD(T)), on ωB97X-D3(BJ) structures, with a shared spin–orbit shift and, unless the value is vertical, zero-point energy. A member may never have been made. Each ion has the lowest form that any start reached. Other isomers weren't searched for, and may lie lower. The check that follows covers only the members that are marked as within it. On 16 measured thresholds of dissociative ionisation (of halomethanes, three hydrides and three carbonyls), ωB97M-V is off by a mean of 0.25 eV (2.1%), which passes the limit of 3% that was set beforehand, as do its trends."], "members": [{"member": "e⁻ + In(O)H → InH⁺ + O + 2 e⁻ (X = H)", "ωB97M-V": 11.26, "PBE0-D3(BJ)": 11.16, "r²SCAN-D4": 11.46, "B2GP-PLYP-D3(BJ)": 11.38, "CCSD(T)": 11.45}, {"member": "e⁻ + In(O)Me → InMe⁺ + O + 2 e⁻ (X = Me)", "ωB97M-V": 10.69, "PBE0-D3(BJ)": 10.58, "r²SCAN-D4": 10.87, "B2GP-PLYP-D3(BJ)": 10.77, "CCSD(T)": 10.87}, {"member": "e⁻ + InOF → InF⁺ + O + 2 e⁻ (X = F)", "ωB97M-V": 11.89, "PBE0-D3(BJ)": 11.8, "r²SCAN-D4": 12.07, "B2GP-PLYP-D3(BJ)": 12.04, "CCSD(T)": 12.11}, {"member": "e⁻ + InOBr → InBr⁺ + O + 2 e⁻ (X = Br)", "ωB97M-V": 11.33, "PBE0-D3(BJ)": 11.26, "r²SCAN-D4": 11.58, "B2GP-PLYP-D3(BJ)": 11.47, "CCSD(T)": 11.55}, {"member": "e⁻ + InOI → InI⁺ + O + 2 e⁻ (X = I)", "ωB97M-V": 10.98, "PBE0-D3(BJ)": 10.92, "r²SCAN-D4": 11.25, "B2GP-PLYP-D3(BJ)": 11.11, "CCSD(T)": 11.18}, {"member": "e⁻ + InO(OH) → In(OH)⁺ + O + 2 e⁻ (X = OH, hydroxo)", "ωB97M-V": 11.33, "PBE0-D3(BJ)": 11.21, "r²SCAN-D4": 11.49, "B2GP-PLYP-D3(BJ)": 11.49, "CCSD(T)": 11.56}], "agreement": {"margin": 0.05, "all methods": {"on_each_member's_sign": {"agree": 6, "disagree": 0}, "on_each_pair's_order": {"agree": 13, "disagree": 0, "too_close_to_tell": 2}}, "PBE0-D3(BJ) against ωB97M-V": {"on_each_member's_sign": {"agree": 6, "disagree": 0}, "on_each_pair's_order": {"agree": 13, "disagree": 0, "too_close_to_tell": 2}, "mean_difference": -0.0917, "mean_absolute_difference_as_percent_of_the_mean_size": 0.8, "mean_absolute_difference_in_changes_between_members_as_percent_of_their_mean_size": 6.0}, "r²SCAN-D4 against ωB97M-V": {"on_each_member's_sign": {"agree": 6, "disagree": 0}, "on_each_pair's_order": {"agree": 13, "disagree": 0, "too_close_to_tell": 2}, "mean_difference": 0.207, "mean_absolute_difference_as_percent_of_the_mean_size": 1.8, "mean_absolute_difference_in_changes_between_members_as_percent_of_their_mean_size": 11.0}, "B2GP-PLYP-D3(BJ) against ωB97M-V": {"on_each_member's_sign": {"agree": 6, "disagree": 0}, "on_each_pair's_order": {"agree": 14, "disagree": 0, "too_close_to_tell": 1}, "mean_difference": 0.13, "mean_absolute_difference_as_percent_of_the_mean_size": 1.2, "mean_absolute_difference_in_changes_between_members_as_percent_of_their_mean_size": 7.0}, "CCSD(T) against ωB97M-V": {"on_each_member's_sign": {"agree": 6, "disagree": 0}, "on_each_pair's_order": {"agree": 14, "disagree": 0, "too_close_to_tell": 1}, "mean_difference": 0.207, "mean_absolute_difference_as_percent_of_the_mean_size": 1.8, "mean_absolute_difference_in_changes_between_members_as_percent_of_their_mean_size": 5.1}}}, {"quantity": "the threshold at 0 K of dissociative attachment, with the electron on what remains, in eV", "methods_and_checks": ["A threshold is the least energy that an electron has to bring for the parts at rest, with no barrier or resonance calculated, and a negative one means that the step gives out energy. Single points in PySCF, in a triple-zeta basis with diffuse functions (quadruple zeta for CCSD(T)), on ωB97X-D3(BJ) structures, with a shared spin–orbit shift and, unless the value is vertical, zero-point energy. A member may never have been made. Each ion has the lowest form that any start reached. Other isomers weren't searched for, and may lie lower. Thresholds of attachment aren't checked against measurements."], "members": [{"member": "e⁻ + In(O)H → InH⁻ + O (X = H)", "ωB97M-V": 2.98, "PBE0-D3(BJ)": 2.87, "r²SCAN-D4": 3.13, "B2GP-PLYP-D3(BJ)": 3.19, "CCSD(T)": 3.12}, {"member": "e⁻ + In(O)Me → InMe⁻ + O (X = Me)", "ωB97M-V": 3.18, "PBE0-D3(BJ)": 3.07, "r²SCAN-D4": 3.31, "B2GP-PLYP-D3(BJ)": 3.34, "CCSD(T)": 3.3}, {"member": "e⁻ + InOF → InF⁻ + O (X = F)", "ωB97M-V": 1.7, "PBE0-D3(BJ)": 1.6, "r²SCAN-D4": 1.86, "B2GP-PLYP-D3(BJ)": 1.81, "CCSD(T)": 1.83}, {"member": "e⁻ + InOBr → InBr⁻ + O (X = Br)", "ωB97M-V": 1.59, "PBE0-D3(BJ)": 1.52, "r²SCAN-D4": 1.78, "B2GP-PLYP-D3(BJ)": 1.74, "CCSD(T)": 1.75}, {"member": "e⁻ + InOI → InI⁻ + O (X = I)", "ωB97M-V": 1.55, "PBE0-D3(BJ)": 1.49, "r²SCAN-D4": 1.76, "B2GP-PLYP-D3(BJ)": 1.74, "CCSD(T)": 1.73}, {"member": "e⁻ + InO(OH) → In(OH)⁻ + O (X = OH, hydroxo)", "ωB97M-V": 2.2, "PBE0-D3(BJ)": 2.09, "r²SCAN-D4": 2.33, "B2GP-PLYP-D3(BJ)": 2.31, "CCSD(T)": 2.32}], "agreement": {"margin": 0.05, "all methods": {"on_each_member's_sign": {"agree": 6, "disagree": 0}, "on_each_pair's_order": {"agree": 14, "disagree": 0, "too_close_to_tell": 1}}, "PBE0-D3(BJ) against ωB97M-V": {"on_each_member's_sign": {"agree": 6, "disagree": 0}, "on_each_pair's_order": {"agree": 14, "disagree": 0, "too_close_to_tell": 1}, "mean_difference": -0.0933, "mean_absolute_difference_as_percent_of_the_mean_size": 4.2, "mean_absolute_difference_in_changes_between_members_as_percent_of_their_mean_size": 3.0}, "r²SCAN-D4 against ωB97M-V": {"on_each_member's_sign": {"agree": 6, "disagree": 0}, "on_each_pair's_order": {"agree": 14, "disagree": 0, "too_close_to_tell": 1}, "mean_difference": 0.162, "mean_absolute_difference_as_percent_of_the_mean_size": 7.3, "mean_absolute_difference_in_changes_between_members_as_percent_of_their_mean_size": 4.6}, "B2GP-PLYP-D3(BJ) against ωB97M-V": {"on_each_member's_sign": {"agree": 6, "disagree": 0}, "on_each_pair's_order": {"agree": 14, "disagree": 0, "too_close_to_tell": 1}, "mean_difference": 0.155, "mean_absolute_difference_as_percent_of_the_mean_size": 7.0, "mean_absolute_difference_in_changes_between_members_as_percent_of_their_mean_size": 5.9}, "CCSD(T) against ωB97M-V": {"on_each_member's_sign": {"agree": 6, "disagree": 0}, "on_each_pair's_order": {"agree": 14, "disagree": 0, "too_close_to_tell": 1}, "mean_difference": 0.142, "mean_absolute_difference_as_percent_of_the_mean_size": 6.4, "mean_absolute_difference_in_changes_between_members_as_percent_of_their_mean_size": 3.4}}}]}